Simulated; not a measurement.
{"formula": "La8Au2Si", "space_group": "C2/m", "property": "orbital make-up of the electronic states", "method": {"name": "r²SCAN, with Löwdin's projections of the states", "program": "our DFT code", "known_error": "In our tests on 61 crystals, our DFT code and VASP agreed within 0.05 eV on a centre and 1 point on a share nine times in ten, but another choice of orbitals often changes a share by 10 to 60% of itself, and typically moves a centre by 0.1 eV, or by 0.3 for an early metal's d and 0.7 for a metal's p."}, "notes": ["Our DFT code projects the states on free atoms' orbitals, made orthogonal by Löwdin's method, and our own script averages over energy, so counts and shares are approximate.", "A shell's centre is the mean energy of the middle 80% of its filled states, over all its element's atoms, and its marks are the means around their 10% and 90% points. Its count includes its share of the bonds, so a formally empty shell has one too.", "Energies are from the Fermi level, and states are counted down to −12 eV, or −17 for La 5d and Si 3p. A shell may have gaps between its marks, so its centre is a mean and needn't be a level. Weight in a distant band can pull a mark far out, and the centre too.", "Densities of states are of both spins, and are converged to about 5%, except beside narrow peaks and in dips. Those at the Fermi level are averaged over about 0.1 eV, so beside a steep edge they take in its tail.", "The rest of the states lies in shells that aren't named, such as most elements' outer s, or in no orbital, as between the atoms. Most metals' empty p shells aren't projected on, so their neighbours' counts and shares take in part of that weight.", "The d shell of La is wide enough to take in part of the neighbours' states, so its weight in the filled states and at the Fermi level can be too high.", "The f shell of La is empty in the free atom, so its count is mixed in from other states, and its weight in the filled states and at the Fermi level depends much on the projection.", "These states are calculated without spin–orbit coupling, which would split Au 5d."], "structure": {"cell": {"a": 19.334, "b": 5.235, "c": 7.175, "beta": 110.25}, "sites": [["La", "4i", 0.0875, 0, 0.4637], ["La", "4i", 0.1705, 0, 1.0027], ["La", "4i", 0.2998, 0, 0.6506], ["La", "4i", 0.4831, 0, 0.2166], ["Au", "4i", 0.3308, 0, 0.2627], ["Si", "2a", 0, 0, 0]], "relaxed_in": "r²SCAN", "starting_structure": "a calculated one from the Alexandria database"}, "values": {"filled_shells": {"La 5d": {"electrons_per_atom": 2.3, "centre_eV": -1.35, "lower_mark_eV": -4.4, "upper_mark_eV": -0.2}, "La 4f": {"electrons_per_atom": 0.1, "centre_eV": -1.1, "lower_mark_eV": -4.4, "upper_mark_eV": -0.1}, "Au 5d": {"electrons_per_atom": 9.4, "centre_eV": -4.92, "lower_mark_eV": -5.0, "upper_mark_eV": -4.8}, "Si 3p": {"electrons_per_atom": 2.8, "centre_eV": -2.04, "lower_mark_eV": -2.5, "upper_mark_eV": -0.7}}, "states_at_the_fermi_level_per_eV_per_atom": 0.93, "mean_states_per_eV_per_atom_in_ranges_from_the_fermi_level": {"−1.5 to 0 eV": 1.03, "−0.3 to 0 eV": 0.98, "0 to 0.3 eV": 0.84, "0 to 1.5 eV": 1.47}, "shares_at_the_fermi_level_percent": {"La 5d": 71, "La 4f": 9, "Si 3p": 3, "Au 5d": 1, "the rest": 16}, "states_at_the_fermi_level_per_eV_per_atom_of_its_element": {"La 5d": 0.91, "La 4f": 0.12, "Au 5d": 0.065, "Si 3p": 0.29}}, "ground_state": {"method": "r²SCAN", "program": "our DFT code", "energy_above_hull_meV_per_atom": 41, "magnetic_order": "none"}, "notes_on_the_results": {"notes": ["Within 1.5 eV of the Fermi level the density of states, per eV and atom and averaged over about 0.1 eV, is highest (2.38) at the upper end of that range. Within 1.5 eV of the Fermi level it is lowest (0.60) at the lower end of that range."]}, "run_times": {"this_property": ["Our DFT code, r²SCAN single point with density of states (11 atoms, 294 k-points, 1,690-point k-mesh for the density of states): 1.8 min on 16 vCPUs (AMD EPYC)."]}}